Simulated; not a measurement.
{"material": "amorphous Si₅₀B₂₅Li₂₅ oxide", "nominal_atomic_percent": {"B": 10.0, "Li": 10.0, "O": 60.0, "Si": 20.0}, "how_its_cells_were_made": "The learned potential PET-MAD-S 1.6 cooled 6 melts of about 100 atoms (starting temperature 3900 to 4300 K) at 110 to 120 K/ps, with its pressure corrected to DFT's, to 45% of their starting temperature, and then to 300 K in a few ps. VASP, in r²SCAN+rVV10 without spin, then relaxed each glass's atoms and volume at 0 K. Springs kept the hot anions from pairing. So fast a quench leaves more disorder than a real glass has, and the composition may really crystallise or unmix.", "cell": "Number 4 of 6. One cell's values scatter about the glass's.", "atoms_in_the_cell": {"B": 10, "Li": 10, "O": 60, "Si": 20}, "structure": {"method": "A learned potential's quench, last relaxed in r²SCAN+rVV10 by our DFT code.", "cubic_cell_side_angstrom": 10.996, "positions_angstrom": {"B": [[3.06, 5.57, 6.16], [1.99, 8.96, 7.6], [4.69, 8.3, 2.48], [1.99, 0.57, 9.02], [2.62, 1.43, 3.5], [7.21, 7.6, 2.46], [1.33, 10.96, 6.59], [5.74, 10.34, 6.84], [3.6, 9.45, 9.34], [0.66, 9.4, 0.81]], "Li": [[9.85, 4.14, 10.93], [7.18, 4.81, 0.67], [2.49, 0.89, 0.56], [10.73, 0.8, 1.46], [8.35, 1.68, 0.89], [6.59, 7.62, 7.72], [5.53, 7.45, 10.6], [3.69, 10.55, 5.24], [2.14, 9.91, 2.57], [6.4, 9.36, 9.47]], "O": [[4.26, 3.46, 0.38], [3.46, 6.22, 5.03], [3.76, 7.33, 2.64], [9.04, 4.21, 3.35], [2.62, 2.55, 4.37], [4.98, 0.45, 7.32], [7.0, 1.62, 5.13], [9.14, 10.93, 1.34], [7.25, 1.68, 7.76], [3.11, 8.65, 8.29], [9.97, 6.7, 3.17], [1.04, 4.1, 10.6], [5.72, 10.31, 5.41], [5.99, 8.13, 2.77], [10.25, 1.81, 3.71], [7.48, 6.27, 2.71], [7.76, 10.5, 3.62], [0.51, 8.59, 1.96], [2.09, 9.8, 6.47], [0.24, 3.12, 5.65], [4.01, 5.48, 7.12], [0.63, 0.44, 5.55], [9.64, 7.48, 9.11], [5.33, 1.74, 9.62], [6.31, 9.44, 7.58], [3.04, 5.76, 0.07], [8.11, 3.74, 6.37], [2.92, 3.66, 8.73], [1.18, 10.61, 1.03], [8.19, 8.44, 2.01], [4.61, 9.11, 10.1], [6.77, 2.62, 0.71], [1.67, 1.66, 9.84], [0.61, 3.95, 2.98], [5.59, 5.89, 0.75], [4.22, 9.54, 2.07], [0.55, 6.12, 1.1], [10.24, 5.3, 6.77], [7.92, 6.03, 7.78], [9.91, 2.74, 1.28], [5.09, 3.13, 7.43], [8.33, 6.03, 5.16], [1.8, 5.07, 6.33], [1.06, 6.52, 9.54], [5.02, 4.99, 9.42], [8.56, 5.35, 10.37], [7.07, 7.57, 9.6], [1.37, 0.64, 7.79], [5.47, 0.63, 3.22], [2.78, 0.17, 3.77], [3.07, 4.75, 2.85], [2.31, 2.04, 2.2], [4.51, 0.94, 0.86], [6.61, 10.37, 1.21], [0.44, 3.48, 8.17], [2.85, 10.67, 9.53], [9.34, 1.4, 6.23], [1.45, 6.76, 3.53], [0.74, 8.59, 7.96], [0.37, 8.88, 10.56]], "Si": [[7.92, 2.14, 6.37], [5.65, 1.73, 8.06], [0.16, 7.87, 9.33], [1.47, 5.66, 10.84], [8.29, 6.56, 9.37], [2.96, 6.24, 3.5], [4.51, 5.03, 0.01], [8.63, 5.26, 6.55], [10.17, 3.18, 2.77], [1.52, 3.2, 9.33], [5.2, 10.85, 1.82], [0.47, 4.26, 6.75], [8.03, 10.09, 2.03], [2.14, 3.45, 3.06], [6.55, 0.27, 4.37], [0.33, 7.05, 2.41], [5.34, 2.24, 0.19], [4.29, 4.31, 8.18], [10.62, 1.68, 5.29], [8.73, 5.78, 3.61]]}}, "density": {"method": "The volume that VASP's r²SCAN+rVV10 gave after the learned potential's quench.", "known_error": "It was 4% from the measured density (root mean square) in 45 oxide glasses and dense films.", "g_per_cm3": 2.12}, "thermal_conductivity": {"method": "Calculated by the harmonic theory of Allen and Feldman, in r²SCAN+rVV10 without spin, by our plane-wave PAW DFT code. That relaxed the cell's atoms again at its volume, to 0.003 eV/Å, and found its force constants by perturbation theory, at 500 eV and Γ. They were interpolated to 4×4×4 wavevectors, with the long-ranged forces of the Born charges. A mode's diffusivity sums its couplings to the others by the heat flux, and we gave that sum's delta function a Gaussian's standard deviation of 1.5 meV, which is four spacings of the lower half of the modes. The modes have Bose–Einstein statistics, and the structure is frozen at every temperature. Anharmonicity, the long free paths of sound waves, any electrons' heat and a film's interfaces are left out.", "known_error": "It usually reads low, and it failed its check on films. For about 55 bulk oxide glasses at room temperature, it gave a median 0.8 of the measured value, and 0.65 to 1.1 for eight in ten. About a quarter of those were measured as diffusivities, which we multiplied by our own heat capacities. For 19 oxide and nitride films the median was 0.8 too, but that range was 0.5 to 1.6, and it predicted the changes between one laboratory's films no better than assuming none. In–Zn and In–Ga–Zn oxides read 0.45 to 0.75, and no oxide of Hf or Zr could be checked. Other temperatures are nearly unchecked, and the cold values can be much lower still, as Si₃N₄'s was at 100 K.", "at_300_k_w_per_m_k": 0.764, "along_x_y_and_z_at_300_k_w_per_m_k": [0.77, 0.806, 0.715], "by_temperature_w_per_m_k": {"100 K": 0.381, "150 K": 0.527, "200 K": 0.631, "250 K": 0.707, "300 K": 0.764, "400 K": 0.842, "500 K": 0.892, "600 K": 0.925}}, "dielectric_response": {"method": "Perturbation theory in r²SCAN+rVV10 by our DFT code, on a shifted 2×2×2 mesh, with the ions' part from the harmonic modes at Γ. One soft mode can dominate that part in a cell.", "known_error": "These weren't themselves checked against measurements. In 356 oxide cells both constants were a median 2% above those of a method in VASP, whose static constant erred by about 25% against measured oxides. That one was 1.6 to 1.8 times too high for five of nine films with much La or Zr, and only 0.4 to 0.6 of the four highest measured constants, those of Nb₂O₅, SrTa₂O₆, LaLuO₃ and a bismuth borate.", "electronic_dielectric_constant": 2.2, "static_dielectric_constant": 4.52, "mean_born_charges_e": {"B": 2.15, "Li": 1.05, "O": -1.58, "Si": 3.14}}, "run_times": ["r²SCAN+rVV10 relaxation, perturbation theory with a field and Allen–Feldman sums in our DFT code (100 atoms): 482 s on 16 vCPUs (AMD EPYC)."]}